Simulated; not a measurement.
{"formula": "La3Ge4Si2", "space_group": "C2/m", "property": "electric field gradients and quadrupole couplings", "method": {"name": "r²SCAN", "program": "dft", "known_error": "In our tests on 74 crystals, 83 quadrupole couplings of various elements lay typically 10% from the measured ones, and within 25% four times in five, though small ones can be far off."}, "notes": ["The gradients are for atoms at rest. Vzz is the tensor's principal value of largest size. A coupling is the size of eQVzz/h, for the isotope's tabulated quadrupole moment Q (Stone, IAEA, INDC(NDS)-0833, 2021). A site's number counts its element's sites in the structure's order."], "caution": "Some of these results are doubtful; see the notes after them.", "values": {"sites": {"La1": {"Vzz_1e21_V_per_m2": -2.78, "asymmetry": 0.62, "Vzz_axis": "along c (towards a neighbouring Ge)", "isotope": "139La", "quadrupole_coupling_size_MHz": 13.8, "highest_NQR_line_MHz": 2.84}, "La2": {"Vzz_1e21_V_per_m2": -1.45, "asymmetry": 0.66, "Vzz_axis": "at 23° to its shortest bond (to Si)", "isotope": "139La", "quadrupole_coupling_size_MHz": 7.22, "highest_NQR_line_MHz": 1.48}, "Ge1": {"Vzz_1e21_V_per_m2": -9.84, "asymmetry": 0.01, "isotope": "73Ge", "quadrupole_coupling_size_MHz": 46.6, "highest_NQR_line_MHz": 7.77}, "Ge2": {"Vzz_1e21_V_per_m2": -9.3, "asymmetry": 0.27, "isotope": "73Ge", "quadrupole_coupling_size_MHz": 44.1, "highest_NQR_line_MHz": 7.3}, "Si": {"Vzz_1e21_V_per_m2": -3.35, "asymmetry": 0.31}}}, "structure": {"cell": {"a": 11.473, "b": 4.342, "c": 8.531, "beta": 98.88}, "sites": [["La", "2a", 0, 0, 0], ["La", "4i", 0.3357, 0, 0.3358], ["Ge", "4i", 0.0702, 0, 0.3949], ["Ge", "4i", 0.2644, 0, 0.9243], ["Si", "4i", 0.4027, 0, 0.7339]], "relaxed_in": "r²SCAN", "starting_structure": "a calculated one from the Alexandria database"}, "ground_state": {"method": "r²SCAN", "program": "dft", "energy_above_hull_meV_per_atom": 69, "magnetic_order": "none"}, "notes_on_the_results": {"notes": ["At Ge1, Ge2 and Si, a coarser mesh of k-points may change the gradient by up to a quarter, or by 0.04 × 10²¹ V/m² where it is small."]}, "run_times": {"this_property": ["r²SCAN single point with electric field gradients, 2 runs (9 atoms): 21 s (960 k-points) and 36 s (1,920 k-points) on 16 vCPUs (AMD EPYC)."]}}